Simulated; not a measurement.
{"formula": "CsBaCuF6", "space_group": "C2/m", "property": "magnetic ground state among collinear orders", "method": {"name": "r²SCAN", "program": "dft", "known_error": "On insulators without a U in our tests, it told rightly whether a magnet has a net moment or is an antiferromagnet in 124 of 135, missed measured ordered moments by 0.4 μB on average, and gave an order to 9 of 22 that really have none. Its competing phases and elements may have used any of our builds. Put on one zero, their energies agreed within 0.13 meV per atom in nine of ten, but about one magnetic run in fifty ended in another state."}, "notes": ["The moments are spins alone, and a site's is that within a sphere whose radius is about 0.4 of its atom's shortest bond.", "A label such as Cu1 counts that element's sites, in the structure's order."], "caution": "Some of these results are doubtful; see the notes after them.", "structure": {"cell": {"a": 12.484, "b": 8.324, "c": 7.999, "beta": 125.43}, "sites": [["Cs", "4i", 0.3384, 0, 0.5555], ["Ba", "4e", 0.25, 0.25, 0], ["Cu", "2a", 0, 0, 0], ["Cu", "2c", 0, 0, 0.5], ["F", "4i", 0.0706, 0, 0.8428], ["F", "4i", 0.3809, 0, 0.1772], ["F", "8j", 0.1224, 0.1502, 0.592], ["F", "8j", 0.1231, 0.1635, 0.1656]], "relaxed_in": "r²SCAN", "starting_structure": "a calculated one from the Alexandria database"}, "values": {"magnetic_order": "antiferromagnetic", "kind_of_order_is_decided_in_this_method": false, "net_moment_μB_per_formula_unit": 0.0, "site_moments_μB": {"Cu1": [1.21, -1.21], "F1": [0.12, -0.12], "F4": [0.13, -0.13]}, "list_of_orders": [{"order": "the ground state's order (spins opposed in none of the Cu1–Cu1 pairs at 7.50 Å and all at 7.90 Å)", "energy_meV_per_magnetic_atom": -0.4}, {"order": "spins opposed in half of the Cu1–Cu1 pairs at 7.50 Å and half at 7.90 Å", "energy_meV_per_magnetic_atom": -0.4}, {"order": "spins opposed in all of the Cu1–Cu1 pairs at 7.50 Å and none at 7.90 Å", "energy_meV_per_magnetic_atom": -0.4}, {"order": "parallel spins", "energy_meV_per_magnetic_atom": 0}]}, "ground_state": {"method": "r²SCAN", "program": "dft", "energy_above_hull_meV_per_atom": 49}, "notes_on_the_results": {"notes": ["By their coarse meshes of k-points, the list's energies can be several meV off.", "The magnetic order is undecided, since the lowest states are too close to rank with confidence. One of them has a net moment of 1.0 μB per formula unit, and the values are for another. Spins are parallel out to 7.50 Å, and opposed in all of the Cu1–Cu1 pairs at 7.90 Å and in all at 8.00 Å. The spins form alternating (001) layers, 6.5 Å apart. With its spins parallel, the net moment is 1.00 μB per formula unit, which counts the spin outside the spheres too. The spins lie 7.5 Å or more apart and hardly couple, so they would be paramagnetic at all but the lowest temperatures.", "This is the lowest state found from six collinear starts. The list's distances and energies, per magnetic atom, are from rougher runs with fewer k-points, on the structure relaxed from parallel spins. With the full k-points, and relaxed only where that promised a gain, this state lies 0.4 meV per magnetic atom below parallel spins. Relaxing this order promised next to no gain, so its structure is the one to which the parallel start relaxed. The gap depends on the order: in r²SCAN and on the same k-points, another state, with a net moment of 1.0 μB per formula unit, has a gap that is 0.13 eV narrower. The list leaves out further states, from +0.1 up. The atoms that count as magnetic here are half of the Cu.", "Without a U, the gap in r²SCAN of a compound with moments on an open d shell can be several times too narrow."]}}